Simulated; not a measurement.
{"formula": "WOBr4", "space_group": "I4/m", "property": "effective masses", "method": {"name": "r²SCAN+rVV10 without spin–orbit coupling or phonons, as the bare bands' conductivity masses, averaged over each edge's carriers at 300 K", "program": "The DFT code and BoltzTraP2 26.3.1", "known_error": "In our tests against HSE06 with spin–orbit coupling, r²SCAN's mean masses were 8% off for the electrons of 12 semiconductors and 13% off for the holes of nine, which were mostly too light."}, "notes": ["A carrier's mass is the harmonic mean over directions.", "The distance to the next band is the least at one k-point, among the states within 0.1 eV of the edge.", "Spin–orbit coupling on its heavy atoms can change the masses markedly.", "Coordinates of k are in the reciprocal axes of the conventional cell.", "The remaining notes are on the crystal's structure and ground state.", "The gap of a halide in r²SCAN+rVV10 is typically 25 to 35% too narrow, by our tests.", "With spin–orbit coupling a gap in r²SCAN+rVV10 is usually too narrow, so it needn't be nearer the real one than the gap without."], "caution": "Some of these results are doubtful; see the notes after them.", "values": {"electron_mass_mₑ": 1.2, "electron_masses_by_direction_mₑ": {"in the ab plane": 0.86, "along c": 5.0}, "electron_density_of_states_mass_mₑ": 1.4, "effective_density_of_conduction_states_at_300_K_per_cm3": 4e+19, "conduction_bottom_at": "Γ", "distance_to_the_next_conduction_band_eV": 0.18, "hole_mass_mₑ": 1.4, "hole_masses_by_direction_mₑ": {"in the ab plane": 1.5, "along c": 1.2}, "hole_density_of_states_mass_mₑ": 3.4, "effective_density_of_valence_states_at_300_K_per_cm3": 1.6e+20, "valence_top_at": "zone-boundary point k = (1, 0, 0)", "distance_to_the_next_valence_band_eV": 0.0}, "structure": {"cell": {"a": 9.1, "c": 3.759}, "sites": [["W", "2a", 0, 0, 0], ["O", "2b", 0, 0, 0.5], ["Br", "8h", 0.0717, 0.2608, 0]], "relaxed_in": "r²SCAN+rVV10", "starting_structure": "a calculated one from the Alexandria database"}, "ground_state": {"method": "r²SCAN+rVV10", "program": "dft", "energy_above_hull_meV_per_atom": 6, "magnetic_order": "none"}, "notes_on_the_results": {"notes": ["HSE06 puts the valence top at Γ, so the holes' masses may differ from these.", "With spin–orbit coupling the valence top is at Γ, so the holes' masses may differ from these.", "The remaining notes are on the crystal's structure and ground state.", "The crystal lies 6 meV per atom above another structure of this formula, one from the Materials Project in space group I4."]}, "run_times": {"this_property": ["r²SCAN+rVV10 single point with band energies (6 atoms, 81 k-points, bands at 56 k-points): 9 s on 4 vCPUs (Intel Xeon).", "r²SCAN+rVV10 single point with band energies, 5 runs (6 atoms, 81 k-points): from 6 s (bands at 286 k-points) to 10 s (bands at 320 k-points) on 16 vCPUs (Intel Xeon), summing to 40 s.", "BoltzTraP2, band interpolation and Boltzmann transport (6 atoms, 7 bands, 755 irreducible k-points): 33 s on 4 vCPUs (AMD EPYC).", "Together these used 13 vCPU-minutes."]}}